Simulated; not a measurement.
{"formula": "La6SbAs2S3", "space_group": "C2/m", "property": "electric field gradients and quadrupole couplings", "method": {"name": "r²SCAN+rVV10", "program": "dft", "known_error": "In our tests on 74 crystals, 83 quadrupole couplings of various elements lay typically 10% from the measured ones, and within 25% four times in five, though small ones can be far off."}, "notes": ["The gradients are for atoms at rest. Vzz is the tensor's principal value of largest size. A coupling is the size of eQVzz/h, for the isotope's tabulated quadrupole moment Q (Stone, IAEA, INDC(NDS)-0833, 2021). A site's number counts its element's sites in the structure's order.", "Spin–orbit coupling is left out, which can move the gradients at and beside Sb. In our tests it moved some heavy elements' by next to nothing, and Bi's in Bi₂Se₃ by over half."], "caution": "Some of these results are doubtful; see the notes after them.", "structure": {"cell": {"a": 18.707, "b": 4.314, "c": 8.59, "beta": 102.56}, "sites": [["La", "4i", 0.1667, 0, 0.5839], ["La", "4i", 0.172, 0, 0.0861], ["La", "4i", 0.5001, 0, 0.2652], ["Sb", "2a", 0, 0, 0], ["As", "4i", 0.3326, 0, 0.6659], ["S", "2c", 0, 0, 0.5], ["S", "4i", 0.3344, 0, 0.1678]], "relaxed_in": "r²SCAN+rVV10", "starting_structure": "a calculated one from the Alexandria database"}, "values": {"sites": {"La1": {"Vzz_1e21_V_per_m2": 1.09, "asymmetry": 0.35, "isotope": "139La", "quadrupole_coupling_size_MHz": 5.43, "highest_NQR_line_MHz": 1.15}, "La2": {"Vzz_1e21_V_per_m2": -2.13, "asymmetry": 0.51, "isotope": "139La", "quadrupole_coupling_size_MHz": 10.6, "highest_NQR_line_MHz": 2.22}, "La3": {"Vzz_1e21_V_per_m2": 2.17, "asymmetry": 0.7, "isotope": "139La", "quadrupole_coupling_size_MHz": 10.8, "highest_NQR_line_MHz": 2.2}, "Sb": {"Vzz_1e21_V_per_m2": 1.47, "asymmetry": 0.7, "isotope": "121Sb", "quadrupole_coupling_size_MHz": 19.3, "highest_NQR_line_MHz": 5.36}, "As": {"Vzz_1e21_V_per_m2": 1.32, "asymmetry": 0.15, "Vzz_axis": "at 55° to its shortest bond (to La)", "isotope": "75As", "quadrupole_coupling_size_MHz": 9.95, "highest_NQR_line_MHz": 4.99}, "S1": {"Vzz_1e21_V_per_m2": 1.12, "asymmetry": 0.98, "isotope": "33S", "quadrupole_coupling_size_MHz": 1.88, "highest_NQR_line_MHz": 1.08}, "S2": {"Vzz_1e21_V_per_m2": -1.11, "asymmetry": 0.15, "isotope": "33S", "quadrupole_coupling_size_MHz": 1.86, "highest_NQR_line_MHz": 0.933}}}, "ground_state": {"method": "r²SCAN+rVV10", "program": "dft", "energy_above_hull_meV_per_atom": 25, "magnetic_order": "none"}, "notes_on_the_results": {"notes": ["At As, a coarser mesh of k-points changes the gradient by 7%.", "By Löwdin's projections, As's p orbital along the axis of Vzz holds 1.31 electrons, and the two across it 1.31 each on average. These counts move charge from anions to cations, so they compare only between sites with like neighbours, and to about 0.03 electron. In our tests an imbalance of under 0.2 electron followed the gradient poorly.", "At La1, La2, La3, Sb, S1 and S2, a coarser mesh of k-points may change the gradient by up to a quarter, or by 0.04 × 10²¹ V/m² where it is small.", "Where the asymmetry is near 1, Vzz's sign and axis say little."]}, "run_times": {"this_property": ["r²SCAN+rVV10 single point with electric field gradients, 2 runs (12 atoms): 16 s (288 k-points) and 29 s (648 k-points) on 16 vCPUs (AMD EPYC).", "r²SCAN+rVV10 single point (12 atoms, 288 k-points): 25 s on 16 vCPUs (AMD EPYC).", "Together these used 19 vCPU-minutes."]}}